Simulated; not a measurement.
{"formula": "SrWO4", "space_group": "I4_1/a", "property": "the band gap in the modified Becke–Johnson potential, a semilocal stand-in for a hybrid", "method": {"name": "the mBJ potential, starting from the crystal as relaxed in r²SCAN", "program": "VASP 6.6.1", "run_in": "mBJ", "in_general": "Tran and Blaha's potential (2009) is made for gaps. It is self-consistent on the ground state's structure and magnetic order, without spin–orbit coupling. In our tests against measured gaps, it erred by 0.2 eV without bias for 29 common s–p semiconductors, where r²SCAN was 0.55 too low. mBJ averaged 0.7 too low for wide-gap insulators, 0.4 for empty d shells and 1.3 for copper(I). Open d shells can be far off. VASP gives the potential and its levels, and our own scripts find the band edges.", "caveats": ["The authors of mBJ fitted its two parameters to the measured band gaps of 23 solids, and this crystal may have been among them."]}, "values": {"band_gap_in_mBJ_in_eV": 5.53, "excess_of_the_least_direct_gap_over_the_band_gap_in_mBJ_in_eV": 0}, "structure": {"origin_choice": 2, "cell": {"a": 5.431, "c": 11.93}, "sites": [["Sr", "4a", 0, 0.25, 0.125], ["W", "4b", 0, 0.25, 0.625], ["O", "16f", 0.1411, 0.015, 0.7076]], "relaxed_in": "r²SCAN", "starting_structure": "a calculated one from the Materials Project"}, "notes_on_the_results": {"notes": ["Band gap in mBJ, by VASP, on the structure that r²SCAN gave: 5.53 eV, direct, at Γ.", "The potential's strength c, which follows from the cell's mean of |∇ρ|/ρ, is 1.44. Becke and Johnson's own potential has c = 1.", "Band gap in r²SCAN itself, by our DFT code in the ground state: 4.97 eV, direct, at Γ."]}, "run_times": {"this_calculation": ["VASP, mBJ ground state and band-edge search, with its SCF unconverged (12 atoms, 75 k-points): 2.2 min on 16 vCPUs (AMD EPYC).", "VASP, mBJ ground state and band-edge search (12 atoms, 75 k-points): 2.1 min on 16 vCPUs (AMD EPYC).", "Together these used 69 vCPU-minutes."]}}